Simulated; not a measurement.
{"formula": "BN", "space_group": "F-43m", "property": "the elastic constants, and the bulk, shear and Young's moduli", "method": {"name": "small strains, starting from the crystal as relaxed in PBE", "program": "our DFT code", "run_in": "PBE", "as_run": ["Our DFT code strained the relaxed crystal, in PBE."], "in_general": "The cell is strained slightly along each independent direction, its atoms are relaxed, and the elastic constants are read from the stresses, in the ground state's own method and magnetic order. The moduli are Hill's means for a dense polycrystal at 0 K. They say how a perfect crystal gives at first, and nothing of when it yields or breaks. Our DFT code, VASP or ABINIT gives the forces and stresses, and our own scripts fit the constants to them. Outside our DFT code they also relax the atoms, and they correct VASP's stress for its cutoff."}, "notes": ["Our DFT code strained the relaxed crystal, in PBE."], "structure": {"cell": {"a": 3.625}, "sites": [["B", "4a", 0, 0, 0], ["N", "4c", 0.25, 0.25, 0.25]], "relaxed_in": "PBE", "starting_structure": "a measured one from the Crystallography Open Database"}, "values": {"bulk_modulus_in_GPa": 372, "shear_modulus_in_GPa": 381, "Young's_modulus_in_GPa": 852}, "notes_on_the_results": {"notes": ["Elastic constants in GPa (atoms relaxed under strains of about 1%): C₁₁ = 779, C₁₂ = 169, C₄₄ = 442.", "A polycrystal, by Hill's mean: bulk modulus 372 GPa, shear modulus 381 GPa, Young's modulus 852 GPa, Poisson's ratio 0.12."]}, "run_times": {"this_calculation": ["Our DFT code, PBE relaxation in a fixed cell for the elastic constants, 2 runs (2 atoms, 11×11×11 k-mesh, 3 steps): 2 to 3 s each on 4 vCPUs (Intel Xeon)."]}}